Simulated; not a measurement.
{"formula": "Ta3VGe2C2", "space_group": "P3m1", "property": "optical response and colour of a metal", "method": {"name": "r²SCAN", "program": "dft", "known_error": "In our tests on 21 metals, its reflectance near 633 nm missed the measured one by 4 percentage points in the median, but by 19 to 28 in copper, TiN and AuAl₂, and in an earlier test by 38 in VN."}, "notes": ["The spectrum is that of independent particles, without local fields or spin–orbit coupling. The free electrons' damping isn't calculated, but taken as 0.1 eV. The transitions between bands are smeared by 0.1 eV, and their lifetimes, which would smooth peaks and dips, are left out.", "A reflectance is a flat surface's at normal incidence, and the colour is that of its mirror reflection in daylight. They and ε are means over polarisations. The film is free-standing and has that mean ε, and the sunlight is AM1.5G. The sphere is far smaller than the wavelength, and a value for a range is a mean over photon energy.", "The lowest plasmon is taken as the first energy at which ε₁ rises through zero with an ε₂ under 2, or under 5 if that zero is sharp. The strongest peak of energy loss can lie far higher. Over 8 eV ε₁ often grazes zero, so the plasmon can be many eV wide, and another zero could have counted. Its energy hasn't been tested against measurement."], "structure": {"cell": {"a": 3.198, "c": 12.259}, "sites": [["Ta", "1a", 0, 0, 0], ["Ta", "1a", 0, 0, 0.3223], ["Ta", "1b", "1/3", "2/3", 0.5141], ["V", "1b", "1/3", "2/3", 0.8233], ["Ge", "1a", 0, 0, 0.6765], ["Ge", "1b", "1/3", "2/3", 0.1617], ["C", "1c", "2/3", "1/3", 0.4181], ["C", "1c", "2/3", "1/3", 0.9044]], "relaxed_in": "r²SCAN", "starting_structure": "a calculated one from the Open Quantum Materials Database"}, "values": {"unscreened_plasma_energy_of_free_electrons_eV": 4.31, "least_unscreened_plasma_energy_over_polarisations_eV": 4.04, "polarisation_of_plasmon_and_onset": "none, as they are those of the mean ε", "lowest_plasmon_eV": 21.82, "interband_onset_eV": null, "reflectance_percent": {"450 nm": 49, "550 nm": 49, "633 nm": 52, "650 nm": 53}, "permittivity_at_633_nm": {"ε1": -0.54, "ε2": 18}, "interband_ε2": {"0.5 eV": 42, "0.75 eV": 50, "1 eV": 42, "1.25 eV": 41, "1.5 eV": 29, "2 eV": 17, "3 eV": 16, "5 eV": 12}, "plasmonic_quality_−ε1/ε2_at_633_nm": 0.03, "colour_CIELAB": {"L*": 76, "a*": 0, "b*": 1, "C*": 1}, "sunlight_absorbed_by_an_opaque_piece_percent": 42, "daylight_through_a_10_nm_film_percent": 25, "width_of_hyperbolic_range_eV": 0.0, "absorption_of_a_small_sphere_in_water_um2_per_um3": {"400 to 700 nm": 13, "700 to 1350 nm": 4.6}, "mean_interband_ε2_from_800_to_2500_nm": 42}, "ground_state": {"method": "r²SCAN", "program": "dft", "energy_above_hull_meV_per_atom": 21, "magnetic_order": "none"}, "notes_on_the_results": {"notes": ["The free electrons' plasma energy is 4.31 eV (4.4 across c and 4.0 along c). The mean ε₁ first rises through zero at 0.66 eV, but with an ε₂ of 53 that is too damped to count as a plasmon. The lowest zero that is sharp, or has little loss, is the plasmon at 21.82 eV.", "Up to 8 eV, the mean ε₂ of the transitions between bands has a local peak of 51 at 0.8 eV. It is already over 1 at 0.3 eV, the lowest energy that is looked at, so no onset is given. A clear window, in which it stays under 1 just above the plasmon, is looked for only where the plasmon lies under 5 eV.", "At 633 nm, by axis, ε is 2.7 + 15i across c and −7.0 + 24i along c. Depending on the polarisation, it reflects 47% across c and 62% along c, a contrast of 16 points by the unrounded values.", "The absorption of a small sphere of it in water has no strong, clear peak between 0.5 and 5 eV, but rises to 41 μm² per μm³ by 5 eV. The sphere's plasmon needs ε₁ near −3.5 and a small ε₂.", "From 4.32 eV to 6.29 eV, ε₁ is negative for one polarisation and positive for another, and that is the widest of several such stretches. But to count as hyperbolic it has to be larger in size than ε₂ in both, and no such range is 0.05 eV wide. Within that stretch it comes nearest at 6.00 eV, where ε is −2.3 + 9.6i across c and 2.1 + 11i along c."]}, "run_times": {"this_property": ["r²SCAN single point with independent-particle optics (8 atoms, 784 k-points, 101 bands, k·p interpolation between the k-points): 93 s on 4 vCPUs (AMD EPYC)."]}}